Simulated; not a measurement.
{"formula": "Cu5Sn4", "space_group": "P2_1/c", "property": "Mössbauer parameters", "of": {"nucleus": "119Sn"}, "method": {"name": "r²SCAN", "program": "dft", "known_error": "In our tests its isomer shifts missed 27 measured ones by 0.12 mm/s on average, and its splittings were typically a quarter off, and too large for tin(II)."}, "notes": ["The parameters are for atoms at rest. Velocities are for the γ ray of 23.87 keV. The splitting has the sign of eQVzz, for the excited level's tabulated quadrupole moment Q of −132 mb (Stone, IAEA, INDC(NDS)-0833, 2021). A site's number counts its element's sites in the structure's order.", "The isomer shift is against CaSnO₃ or SnO₂, from the density at the nucleus by a straight line that is fitted to the measured shifts of 27 sites. How well it ranks similar crystals hasn't been tested.", "Spin–orbit coupling is left out, which can move the gradients at and beside Sn. In our tests it moved some heavy elements' by next to nothing, and Bi's in Bi₂Se₃ by over half.", "The remaining notes are on the crystal's structure and ground state.", "r²SCAN puts grey tin, the reference for Sn, about 0.1 eV per atom too far below white tin, the metal (against the real difference in Mehl et al., arXiv:2010.07168). So a metal's formation energy can be about 0.1 eV too high for each Sn atom, as our fit to measured intermetallics also finds, with a wide scatter. That changes its energy above the hull only where elemental Sn is a competing phase."], "values": {"sites": {"Sn1": {"isomer_shift_mm_per_s": 1.99, "quadrupole_splitting_mm_per_s": 0.74, "Vzz_1e21_V_per_m2": -8.87, "asymmetry": 0.08, "Vzz_axis": "towards a neighbouring Cu"}, "Sn2": {"isomer_shift_mm_per_s": 2.15, "quadrupole_splitting_mm_per_s": 1.09, "Vzz_1e21_V_per_m2": -12.8, "asymmetry": 0.45, "Vzz_axis": "towards a neighbouring Cu"}, "Sn3": {"isomer_shift_mm_per_s": 2.13, "quadrupole_splitting_mm_per_s": 1.06, "Vzz_1e21_V_per_m2": -12.5, "asymmetry": 0.42, "Vzz_axis": "towards a neighbouring Cu"}, "Sn4": {"isomer_shift_mm_per_s": 2.07, "quadrupole_splitting_mm_per_s": -0.32, "Vzz_1e21_V_per_m2": 3.8, "asymmetry": 0.29, "Vzz_axis": "towards a neighbouring Cu"}}, "mean_isomer_shift_mm_per_s": 2.08}, "structure": {"cell": {"a": 9.912, "b": 7.306, "c": 9.831, "beta": 118.03}, "sites": [["Cu", "4e", 0.0561, 0.2259, 0.4424], ["Cu", "4e", 0.1895, 0.7454, 0.3129], ["Cu", "4e", 0.192, 0.5889, 0.0625], ["Cu", "4e", 0.315, 0.2261, 0.6838], ["Cu", "4e", 0.4305, 0.7439, 0.5675], ["Sn", "4e", 0.071, 0.0967, 0.7143], ["Sn", "4e", 0.1843, 0.5533, 0.5636], ["Sn", "4e", 0.3239, 0.0859, 0.4235], ["Sn", "4e", 0.4571, 0.5936, 0.3311]], "relaxed_in": "r²SCAN", "starting_structure": "a calculated one from the Materials Project"}, "ground_state": {"method": "r²SCAN", "program": "dft", "energy_above_hull_meV_per_atom": 23, "magnetic_order": "none"}, "notes_on_the_results": {"notes": ["At Sn4, a coarser mesh of k-points changes the quadrupole splitting by 0.02 mm/s.", "By Löwdin's projections, Sn1's valence shell holds 1.59 s and 3.01 p electrons, of which the p orbital along the axis of Vzz holds 1.10 electrons, and the two across it 0.95 each on average; Sn2's valence shell holds 1.61 s and 2.87 p electrons, of which the p orbital along the axis of Vzz holds 1.09 electrons, and the two across it 0.89 each on average; Sn3's valence shell holds 1.60 s and 2.88 p electrons, of which the p orbital along the axis of Vzz holds 1.10 electrons, and the two across it 0.89 each on average. These counts move charge from anions to cations, so they compare only between sites with like neighbours, and to about 0.03 electron. In our tests such counts followed large changes of a gradient, but not always those of about 10%. In a few test crystals an s electron was worth about +3.6 mm/s of shift, and a p electron −0.4."]}, "run_times": {"this_property": ["r²SCAN single point with electric field gradients, 2 runs (36 atoms): 57 s (90 k-points) and 82 s (150 k-points) on 16 vCPUs (AMD EPYC).", "r²SCAN single point (36 atoms, 150 k-points): 2.2 min on 16 vCPUs (AMD EPYC).", "Together these used 72 vCPU-minutes."]}}